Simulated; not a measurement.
{"formula": "Na5Mg2Tl4", "space_group": "P2/m", "property": "optical response and colour of a metal", "method": {"name": "r²SCAN", "program": "dft", "known_error": "In our tests on 21 metals, its reflectance near 633 nm missed the measured one by 4 percentage points in the median, but by 19 to 28 in copper, TiN and AuAl₂, and in an earlier test by 38 in VN."}, "notes": ["The spectrum is that of independent particles, without local fields or spin–orbit coupling. The free electrons' damping isn't calculated, but taken as 0.1 eV. The transitions between bands are smeared by 0.1 eV, and their lifetimes, which would smooth peaks and dips, are left out.", "A reflectance is a flat surface's at normal incidence, and the colour is that of its mirror reflection in daylight. They and ε are means over polarisations. The film is free-standing and has that mean ε, and the sunlight is AM1.5G. The sphere is far smaller than the wavelength, and a value for a range is a mean over photon energy. The dip is the lowest clear local minimum from 390 to 750 nm, and its place is only rough.", "The lowest plasmon is taken as the first energy at which ε₁ rises through zero with an ε₂ under 2, or under 5 if that zero is sharp. The strongest peak of energy loss can lie far higher. Over 8 eV ε₁ often grazes zero, so the plasmon can be many eV wide, and another zero could have counted. Its energy hasn't been tested against measurement."], "values": {"unscreened_plasma_energy_of_free_electrons_eV": 4.62, "least_unscreened_plasma_energy_over_polarisations_eV": 3.0, "polarisation_of_plasmon_and_onset": "in the direction in which the crystal conducts best", "lowest_plasmon_eV": 9.23, "interband_onset_eV": null, "reflectance_percent": {"450 nm": 66, "550 nm": 63, "633 nm": 72, "650 nm": 73}, "permittivity_at_633_nm": {"ε1": -9.8, "ε2": 9.9}, "dip_in_reflectance": {"wavelength_nm": 520, "reflectance_percent": 54}, "interband_ε2": {"0.5 eV": 107, "0.75 eV": 42, "1 eV": 22, "1.25 eV": 17, "1.5 eV": 12, "2 eV": 9.4, "3 eV": 5.4, "5 eV": 1.7}, "plasmonic_quality_−ε1/ε2_at_633_nm": 0.98, "colour_CIELAB": {"L*": 84, "a*": 10, "b*": 1, "C*": 10}, "sunlight_absorbed_by_an_opaque_piece_percent": 27, "daylight_through_a_10_nm_film_percent": 39, "width_of_hyperbolic_range_eV": 0.0, "absorption_of_a_small_sphere_in_water_um2_per_um3": {"400 to 700 nm": 27, "700 to 1350 nm": 4.2}, "mean_interband_ε2_from_800_to_2500_nm": 32}, "structure": {"cell": {"a": 8.565, "b": 3.442, "c": 10.364, "beta": 95.13}, "sites": [["Na", "1a", 0, 0, 0], ["Na", "2m", 0.0336, 0, 0.3407], ["Na", "2m", 0.3567, 0, 0.8696], ["Mg", "2m", 0.4158, 0, 0.3661], ["Tl", "2n", 0.2768, 0.5, 0.5814], ["Tl", "2n", 0.2898, 0.5, 0.1402]], "relaxed_in": "r²SCAN", "starting_structure": "a calculated one from the Alexandria database"}, "ground_state": {"method": "r²SCAN", "program": "dft", "energy_above_hull_meV_per_atom": 15, "magnetic_order": "none"}, "notes_on_the_results": {"notes": ["The free electrons' plasma energy is 4.62 eV (6.5 along b, 3.7 perpendicular to the ab plane and 3.0 along a). The plasmon is given for light polarised in the direction in which the crystal conducts best. That polarisation's ε₁ first rises through zero at 2.37 eV, but with an ε₂ of 6.5 that is too damped to count as a plasmon. The lowest zero that is sharp, or has little loss, is the plasmon at 9.23 eV.", "For light polarised in the direction in which the crystal conducts best, the ε₂ of the transitions between bands is already over 1 at 0.3 eV, the lowest energy that is looked at, so no onset is given. But it falls under 1 higher up. Counting only energies below 5 eV, it stays there longest from 4.59 eV, and that stretch lasts up to 20 eV, as far as is looked. A clear window, in which it stays under 1 just above the plasmon, is looked for only where the plasmon lies under 5 eV.", "At 633 nm, by axis, ε is −13 + 1.8i along b, −10 + 14i nearly perpendicular to the bc plane and −5.8 + 14i at 4° from c. Depending on the polarisation, the reflectance runs from 58 to 93%, a contrast of 35 points.", "Between 0.5 and 5 eV, a small sphere of it in water absorbs with its most prominent peak at 4.72 eV, where its cross-section for each volume is 322 μm² per μm³ and ε is −3.4 + 0.93i for the polarisation that absorbs most. The sphere's plasmon needs ε₁ near −3.5 and a small ε₂.", "From 2.37 eV to 2.47 eV, ε₁ is negative for one polarisation and positive for another. But to count as hyperbolic it has to be larger in size than ε₂ in both, and no such range is 0.05 eV wide. Within that stretch it comes nearest at 2.40 eV, where ε is −9.1 + 8.9i at 34° from c and 0.74 + 8.2i along b."]}, "run_times": {"this_property": ["r²SCAN single point with independent-particle optics (11 atoms, 200 k-points, 143 bands, k·p interpolation between the k-points): 53 s on 16 vCPUs (Intel Xeon)."]}}